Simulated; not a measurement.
{"formula": "SeO2", "space_group": "P4_2/mbc", "property": "lattice thermal conductivity", "of": {"temperature_K": 600}, "method": {"name": "the phonons' Boltzmann equation with three-phonon, four-phonon and isotope scattering, and wave-like tunnelling between branches, on forces from r²SCAN+rVV10", "program": "The DFT code, phono3py 4.13 and FourPhonon 1.3, with our own scripts for the force constants", "known_error": "Our test against measurement left out runs that failed such a check."}, "notes": ["Wavevectors q are in the reciprocal axes of the conventional cell.", "The remaining notes are on the crystal's structure and ground state.", "The gap in r²SCAN+rVV10 is typically 20 to 30% too narrow, by our tests."], "caution": "Some of these results are doubtful; see the notes after them.", "values": {"conductivity_W_per_m_K": null}, "structure": {"cell": {"a": 8.283, "c": 5.065}, "sites": [["Se", "8h", 0.1352, 0.207, 0], ["O", "8g", 0.3622, 0.8622, 0.25], ["O", "8h", 0.0586, 0.8278, 0]], "relaxed_in": "r²SCAN+rVV10", "starting_structure": "a calculated one from the Materials Project"}, "ground_state": {"method": "r²SCAN+rVV10", "program": "dft", "energy_above_hull_meV_per_atom": 0, "magnetic_order": "none"}, "notes_on_the_results": {"notes": ["The conductivity isn't settled, since much of the heat would pass by tunnelling between modes, which this method overestimates in a crystal of weakly bound layers, chains or molecules.", "The solution itself came to 1.42 W/(m K), as a mean over directions. That and the figures below may be far off, and count as no values. The force constants were fitted to the forces in 58 randomly displaced supercells, with Born charges found by perturbation theory with r²SCAN.", "By direction, the solution came to 0.95 W/(m K) in the plane of a and b, and 2.37 along c. The lowest isn't settled, since much of it is tunnelling between modes, which this method overestimates across weakly bound layers or chains.", "The heat capacity is 2.62 MJ/(m³ K). In displacements as large as classical thermal motion's, the cubic forces are 20% of the harmonic ones. The strongest bonds set that figure, which says little of a loosely held atom. Over all the modes, most of which carry little heat, the phonons' widths are on average 6.8% of their frequencies, and would be 4.5% without four-phonon scattering. Four-phonon collisions make 29% of the scattering of those that carry the heat.", "Half of the heat is carried by phonons below 64 cm⁻¹, and nine tenths below 564, in a spectrum that reaches 942 and whose widest gap runs from 362 to 498. Half is carried by free paths of over 1.8 nm, in modes that hold 4.1% of the heat capacity. Half is carried by phonons that are faster than 2.3 km/s, and half by those that live longer than 1.1 ps. These medians follow whichever modes still carry the heat, so more scattering can raise them.", "By frequency, in steps of 100 cm⁻¹ from zero, the shares of the heat are 58, 14, 7, 3, 0, 10 and 6%, with 3% above 700. By branch, counted from the lowest at each wavevector, the first 6 carry 9, 14, 19, 4, 2 and 1%, and the other 66 together 50%.", "These are the 8 modes with the largest shares of the heat on this mesh of 225 wavevectors, each with its number of equivalent wavevectors, its frequency, speed and lifetime, and their joint share: branch 3 at q = (1/5, 0, 0), ×4, 26 cm⁻¹, 3.0 km/s, 11 ps, 4.3%; branch 2 at q = (1/5, 0, 1/9), ×8, 28 cm⁻¹, 2.7 km/s, 7.1 ps, 3.5%; branch 3 at q = (1/5, 0, 1/9), ×8, 43 cm⁻¹, 4.4 km/s, 2.6 ps, 3.4%; branch 3 at q = (0, 0, 1/9), ×2, 41 cm⁻¹, 4.8 km/s, 6.7 ps, 2.9%; branch 2 at q = (1/5, 0, 0), ×4, 12 cm⁻¹, 1.5 km/s, 22 ps, 2.2%; branch 2 at q = (1/5, 1/5, 1/9), ×8, 35 cm⁻¹, 2.4 km/s, 6.1 ps, 2.1%; branch 3 at q = (2/5, 1/5, 1/9), ×16, 44 cm⁻¹, 3.0 km/s, 2.2 ps, 2.1%; branch 4 at q = (1/5, 1/5, 1/9), ×8, 46 cm⁻¹, 3.9 km/s, 2.0 ps, 1.8%. The modes nearest Γ also stand for the longer waves that the mesh misses, so their shares, and those of the lowest frequencies, depend on the mesh. The four-phonon rates are sampled at random, so the lifetime and share of a mode that is scattered mostly that way can be far off.", "It would be 35% higher without four-phonon scattering, 1% higher with one isotope of each element, and the same by relaxation times, which treat every collision as resisting the flow. Tunnelling between modes gives 32% of it, or 0.46 W/(m K), which is left out of the shares of the heat above. Tunnelling isn't calculated again for any figure in grains, with one isotope or without four-phonon scattering. Our own correction for the longest sound waves, which phono3py's mesh samples poorly, gives 7% of the conductivity. In grains of 100 nm, whose walls scatter every phonon, it is 1.36 W/(m K), or 96% as much.", "At 600 K its phonons are strongly damped. Heat then also shifts their frequencies, which is left out, and can change the value by a third or more.", "A separate calculation of its harmonic spectrum, by frozen waves, found no imaginary mode at its own wavevectors.", "The remaining notes are on the crystal's structure and ground state.", "The crystal's relaxation began in space group Pbam with 24 atoms in the primitive cell, and ended within 0.03 Å of the higher symmetry of space group P4_2/mbc."]}, "run_times": {"this_property": ["Drawing of randomly displaced supercells: 2 s on 4 vCPUs (AMD EPYC).", "r²SCAN+rVV10 single point, 62 runs: from 21 s (72 atoms, 4 k-points) to 2.0 min (120 atoms, 2×2×2 k-mesh) on 16 vCPUs, summing to 48 min.", "r²SCAN DFPT permittivity and Born charges with their ground state (24 atoms, 24 k-points, 96-point k-mesh for the field's response in a reduced basis): 4.7 min on 16 vCPUs (AMD EPYC).", "phono3py and FourPhonon, phonon Boltzmann transport with three-phonon scattering and randomly sampled four-phonon processes, after a fit of force constants to given forces (24 atoms, 225 three-phonon q-points): 3.2 min on 16 vCPUs (AMD EPYC).", "Together these used 15 vCPU-hours."]}}